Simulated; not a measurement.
{"formula": "Mn2RhSi", "space_group": "I-4m2", "property": "Bader charges", "method": {"name": "r²SCAN, with Bader's analysis of the density", "program": "our DFT code", "known_error": "In our tests on over 100 crystals, our DFT code's and VASP's mean charges of an element differed by 0.01 e in the median, and by about 0.3 e at most, in perchlorates, where our DFT code's match a calculation with all the electrons."}, "notes": ["Sites are numbered by element in the order of the structure's list, and are given only where an element's atoms differ by 0.05 e or more.", "A Bader charge is not an oxidation state: in a salt it's usually smaller, and in an alloy it also counts how the atoms share the space.", "Our own script averages the atoms' charges, and gives any maximum of the density on a bond between two like atoms of a non-metal or metalloid to those atoms.", "Electrons between the atoms, as in an electride, count as an atom's unless the density has a maximum there.", "The remaining notes are on the crystal's structure and ground state.", "r²SCAN can give a metal moments that are too large, or that the real one lacks, and can choose the wrong order.", "r²SCAN's large moments on Mn made several metals' volumes over 5% too large in our tests."], "caution": "The crystal's structure or ground state is in some doubt; see the notes after the results.", "structure": {"cell": {"a": 3.853, "c": 7.102}, "sites": [["Mn", "2a", 0, 0, 0], ["Mn", "2c", 0, 0.5, 0.25], ["Rh", "2b", 0, 0, 0.5], ["Si", "2d", 0, 0.5, 0.75]], "relaxed_in": "r²SCAN", "starting_structure": "a calculated one from the Alexandria database"}, "values": {"mean_charges_e": {"Mn": 0.58, "Rh": -0.96, "Si": -0.2}, "charges_of_unlike_sites_e": {"Mn1": 0.54, "Mn2": 0.62}, "mean_basin_volumes_Å3": {"Mn": 10.8, "Rh": 17.0, "Si": 14.2}}, "ground_state": {"method": "r²SCAN", "program": "our DFT code", "energy_above_hull_meV_per_atom": 72, "magnetic_order": "antiferromagnetic"}, "notes_on_the_results": {"notes": ["The remaining notes are on the crystal's structure and ground state.", "In its magnetic order, a distortion strains the crystal by up to 2.0% and shifts atoms by up to 0.05 Å, which is averaged out in the structure that is given."]}, "run_times": {"this_property": ["Our DFT code, r²SCAN single point with Bader charges (8 atoms, 882 k-points, spin-polarised): 37 s on 16 vCPUs (AMD EPYC)."]}}